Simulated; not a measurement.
{"formula": "AuPuI6", "space_group": "P-1", "property": "Mössbauer parameters", "of": {"nucleus": "197Au"}, "method": {"name": "r²SCAN+rVV10", "program": "dft", "known_error": "Those of linear gold(I) were 11 to 38% too small, and those of square-planar gold(III) up to 1.9 mm/s off, most of all where the measured one is near zero. These runs use the DFT code's usual PAW data, as the ground state did."}, "notes": ["The hyperfine field rests on the calculated magnetic order, leaves out its orbital and dipolar parts, which can be as large, and isn't given as a value. It has hardly been tested at this nucleus, and may be several times off.", "Spin–orbit coupling is left out, which can move the gradients at and beside Au, Pu and I. In our tests it moved some heavy elements' by next to nothing, and Bi's in Bi₂Se₃ by over half.", "The gradients are those of the magnetic state, whose order, uneven filling of the orbitals or slight distortion can give a site a gradient or an asymmetry that the structure's symmetry forbids.", "The remaining notes are on the crystal's structure and ground state.", "A partly filled 5f shell has several states in r²SCAN, and a calculation can end in one that is up to 0.1 eV per atom above the lowest, with another gap and another ranking of the magnetic orders.", "r²SCAN puts the filled 5f levels of plutonium too high and the empty ones too low, so the real gap may be much wider than r²SCAN's, as it was by 1.5 to 2 eV in our tests of three dioxides.", "The ground state's band edges weren't searched for again with spin–orbit coupling, so its gap with that may be too wide. The ground state's two gaps alone don't show whether spin–orbit coupling has inverted the bands.", "With spin–orbit coupling a gap in r²SCAN+rVV10 is usually too narrow, unless the bands are inverted, so it needn't be nearer the real one than the gap without.", "r²SCAN+rVV10 can choose the wrong magnetic order, or give one to a crystal that really has none."], "caution": "The crystal's structure or ground state is in some doubt; see the notes after the results.", "structure": {"cell": {"a": 5.13, "b": 8.922, "c": 7.27, "alpha": 86.83, "beta": 71.71, "gamma": 76.91}, "sites": [["Au", "1a", 0, 0, 0], ["Pu", "1c", 0, 0.5, 0], ["I", "2i", 0.0165, 0.818, 0.7195], ["I", "2i", 0.3555, 0.5104, 0.2785], ["I", "2i", 0.3113, 0.1707, 0.7581]], "relaxed_in": "r²SCAN+rVV10", "starting_structure": "a calculated one from the Alexandria database"}, "values": {"sites": {"Au": {"isomer_shift_mm_per_s": null, "quadrupole_splitting_mm_per_s": 1.41, "Vzz_1e21_V_per_m2": 13.3, "asymmetry": 0.04, "Vzz_axis": "at 88° to its shortest bond (to I)", "contact_hyperfine_field_T": null}}}, "ground_state": {"method": "r²SCAN+rVV10", "program": "dft", "energy_above_hull_meV_per_atom": 35, "magnetic_order": "antiferromagnetic"}, "notes_on_the_results": {"notes": ["The parameters are for atoms at rest. Velocities are for the γ ray of 77.3 keV. The splitting has the sign of eQVzz, for the ground level's tabulated quadrupole moment Q of +547 mb (Stone, IAEA, INDC(NDS)-0833, 2021).", "At Au the isomer shift comes out as +0.91 mm/s.", "At Au the calculation gives a contact hyperfine field of zero.", "By Löwdin's projections in the DFT code, Au's d orbitals hold 9.53 electrons, and dxy + dx²−y² − (dxz + dyz)/2 − dz² is −0.37, with z along the axis of Vzz. These counts move charge from anions to cations, so they compare only between sites with like neighbours, and to about 0.03 electron. A positive imbalance makes Vzz more positive, but uneven p orbitals, which aren't counted, often outweigh it.", "The isomer shift is against a source in Pt, from the density at the nucleus by a straight line that is fitted to the measured shifts of 12 sites. It misses those by nearly a fifth of their range, so the shift isn't given as a value.", "The remaining notes are on the crystal's structure and ground state.", "The crystal's relaxation moved far from the starting structure.", "The ground state's moments on plutonium are the spins alone, without the orbital moments that spin–orbit coupling brings. The real moments on plutonium, and their order, may be quite different, or they may vanish."]}, "run_times": {"this_property": ["r²SCAN+rVV10 single point with electric field gradients (16 atoms, 72 k-points, spin-polarised): 5.0 min on 16 vCPUs (Intel Xeon).", "r²SCAN+rVV10 single point, with its SCF unconverged (16 atoms, 72 k-points, spin-polarised): 12 min on 16 vCPUs (Intel Xeon).", "r²SCAN+rVV10 single point (16 atoms, 72 k-points, spin-polarised): 11 min on 32 vCPUs (Intel Xeon).", "Together these used 11 vCPU-hours."]}}